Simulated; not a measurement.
{"formula": "LaMg2H7", "space_group": "P4_12_12", "property": "phonon spectrum", "method": {"name": "harmonic phonons by finite displacements in r²SCAN", "program": "The DFT code for the forces and phonopy 4.13 for the interpolation, with our own scripts for the force constants and sums", "known_error": "In our tests of r²SCAN on insulators without moments, the highest optical frequency at Γ, without any longitudinal shift, was typically 1.3% from the measured one (91 crystals) and the entropy at 298 K 1.2% (62), with nine in ten within about 6 and 4%, but one soft polar mode was 30% too low."}, "notes": ["The force constants are from frozen waves at 6 distinct wavevectors, on a superlattice that is at least 12 Å across.", "The LO–TO splitting is from Born charges and ε∞ found by perturbation theory with r²SCAN.", "The optical frequencies at Γ are without the shift of the longitudinal modes.", "The sums over the modes are given whether or not the crystal survives to each temperature, and leave out anharmonicity and thermal expansion.", "An instability between the calculated wavevectors could be missed, as could a weak one to a uniform strain.", "The Debye temperature is that of a Debye spectrum with the same mean frequency, and can lie far from the usual one, which rests on the sound waves.", "The dispersion's lines are in the reciprocal axes of the conventional cell, and run from Γ up to the wave that doubles the primitive cell. A point with * is interpolated, which is least sure for the lowest branches, and can make a real mode imaginary. At ζ = 0 the longitudinal modes have their shift for that direction. Only the lowest and the highest modes are listed, and … stands for the rest.", "The remaining notes are on the crystal's structure and ground state.", "The gap in r²SCAN is typically 20 to 30% too narrow, by our tests."], "structure": {"cell": {"a": 6.334, "c": 9.542}, "sites": [["La", "4a", 0.2285, 0.2285, 0], ["Mg", "8b", 0.023, 0.7375, 0.8993], ["H", "4a", 0.7404, 0.7404, 0], ["H", "8b", 0.0337, 0.9684, 0.3793], ["H", "8b", 0.0635, 0.434, 0.8229], ["H", "8b", 0.1655, 0.699, 0.5059]], "relaxed_in": "r²SCAN", "starting_structure": "a calculated one from the Materials Project"}, "values": {"has_imaginary_modes": false, "highest_frequency_cm-1": 1324, "optical_frequencies_at_gamma_cm-1": [90, 90, 110, 114, 118, 118, 132, 135, 136, 136, 140, 166, 166, 174, 174, 174, 177, 183, 221, 221, 231, 241, 243, 248, 248, 260, 266, 266, 267, 284, 298, 298, 345, 410, 450, 536, 538, 538, 592, 599, 599, 615, 638, 668, 674, 674, 694, 694, 696, 720, 743, 743, 749, 764, 776, 776, 802, 811, 813, 823, 823, 838, 846, 876, 876, 888, 914, 914, 935, 945, 955, 955, 966, 974, 984, 984, 988, 993, 1007, 1016, 1016, 1024, 1036, 1036, 1045, 1053, 1058, 1090, 1090, 1092, 1096, 1096, 1106, 1116, 1128, 1128, 1167, 1167, 1175, 1177, 1181, 1200, 1213, 1222, 1240, 1240, 1244, 1244, 1254, 1262, 1264, 1264, 1296, 1305, 1308, 1321, 1321], "highest_longitudinal_frequency_at_gamma_cm-1": 1324, "frequencies_at_zone_boundary_cm-1": {"Z": [59, 59, 60, 60, 90, 90, 120, 120, 126, 126, 138, 138, 156, 156, 161, 161, 170, 170, 178, 178, 184, 184, 222, 222, 253, 253, 256, 256, 263, 263, 267, 267, 277, 277, 326, 326, 471, 471, 561, 561, 592, 592, 622, 622, 648, 648, 678, 678, 702, 702, 725, 725, 729, 729, 736, 736, 749, 749, 785, 785, 798, 798, 819, 819, 875, 875, 903, 903, 908, 908, 925, 925, 950, 950, 979, 979, 982, 982, 991, 991, 993, 993, 1002, 1002, 1029, 1029, 1057, 1057, 1058, 1058, 1086, 1086, 1107, 1107, 1121, 1121, 1134, 1134, 1148, 1148, 1165, 1165, 1191, 1191, 1222, 1222, 1224, 1224, 1240, 1240, 1251, 1251, 1257, 1257, 1287, 1287, 1314, 1314, 1320, 1320], "X": [83, 83, 86, 86, 106, 106, 118, 118, 123, 123, 134, 134, 153, 153, 166, 166, 173, 173, 189, 189, 210, 210, 222, 222, 228, 228, 253, 253, 256, 256, 263, 263, 277, 277, 317, 317, 439, 439, 567, 567, 589, 589, 593, 593, 621, 621, 652, 652, 658, 658, 712, 712, 728, 728, 762, 762, 774, 774, 797, 797, 823, 823, 844, 844, 851, 851, 894, 894, 898, 898, 931, 931, 941, 941, 950, 950, 963, 963, 988, 988, 1007, 1007, 1026, 1026, 1030, 1030, 1046, 1046, 1077, 1077, 1096, 1096, 1105, 1105, 1121, 1121, 1136, 1136, 1155, 1155, 1180, 1180, 1188, 1188, 1207, 1207, 1224, 1224, 1236, 1236, 1239, 1239, 1268, 1268, 1296, 1296, 1306, 1306, 1323, 1323], "R": [84, 84, 89, 89, 107, 107, 121, 121, 125, 125, 129, 129, 151, 151, 165, 165, 173, 173, 201, 201, 215, 215, 227, 227, 228, 228, 243, 243, 250, 250, 267, 267, 278, 278, 314, 314, 479, 479, 546, 546, 608, 608, 617, 617, 639, 639, 644, 644, 688, 688, 701, 701, 719, 719, 739, 739, 796, 796, 807, 807, 824, 824, 838, 838, 869, 869, 883, 883, 901, 901, 926, 926, 940, 940, 942, 942, 965, 965, 982, 982, 1008, 1008, 1013, 1013, 1026, 1026, 1041, 1041, 1081, 1081, 1098, 1098, 1101, 1101, 1118, 1118, 1146, 1146, 1148, 1148, 1176, 1176, 1191, 1191, 1214, 1214, 1220, 1220, 1235, 1235, 1236, 1236, 1270, 1270, 1292, 1292, 1312, 1312, 1322, 1322], "M": [90, 90, 96, 96, 111, 111, 118, 118, 119, 119, 122, 122, 148, 148, 151, 151, 204, 204, 211, 211, 216, 216, 224, 224, 235, 235, 236, 236, 249, 249, 269, 269, 284, 284, 295, 295, 438, 438, 513, 513, 515, 515, 584, 584, 635, 635, 659, 659, 674, 674, 675, 675, 724, 724, 749, 749, 774, 774, 811, 811, 818, 818, 848, 848, 849, 849, 879, 879, 905, 905, 918, 918, 944, 944, 945, 945, 973, 973, 991, 991, 1008, 1008, 1029, 1029, 1032, 1032, 1044, 1044, 1075, 1075, 1082, 1082, 1114, 1114, 1119, 1119, 1145, 1145, 1153, 1153, 1172, 1172, 1196, 1196, 1204, 1204, 1227, 1227, 1228, 1228, 1238, 1238, 1285, 1285, 1292, 1292, 1308, 1308, 1319, 1319], "A": [94, 94, 94, 94, 112, 112, 112, 112, 124, 124, 124, 124, 156, 156, 156, 156, 203, 203, 203, 203, 222, 222, 222, 222, 237, 237, 237, 237, 259, 259, 259, 259, 286, 286, 286, 286, 515, 515, 515, 515, 552, 552, 552, 552, 650, 650, 650, 650, 682, 682, 682, 682, 729, 729, 729, 729, 787, 787, 787, 787, 824, 824, 824, 824, 891, 891, 891, 891, 919, 919, 919, 919, 941, 941, 941, 941, 978, 978, 978, 978, 998, 998, 998, 998, 1045, 1045, 1045, 1045, 1064, 1064, 1064, 1064, 1136, 1136, 1136, 1136, 1145, 1145, 1145, 1145, 1169, 1169, 1169, 1169, 1226, 1226, 1226, 1226, 1234, 1234, 1234, 1234, 1285, 1285, 1285, 1285, 1315, 1315, 1315, 1315]}, "dispersion_cm-1": {"(ζ, 0, 0)": {"ζ = 0": [0, 0, 0, 90, 90, 110, 114, 118, 119, 132, 135, 136, 136, 140, 166, 166, 174, "…", 1297, 1305, 1308, 1321, 1324], "ζ = 1/4*": [46, 54, 75, 93, 96, 107, 112, 115, 123, 132, 132, 137, 144, 145, 167, 168, "…", 1300, 1304, 1308, 1323, 1323], "ζ = 1/2": [83, 83, 86, 86, 106, 106, 118, 118, 123, 123, 134, 134, 153, 153, 166, 166, 173, 173, 189, 189, 210, 210, 222, 222, 228, 228, 253, 253, 256, 256, "…", 1239, 1239, 1268, 1268, 1296, 1296, 1306, 1306, 1323, 1323]}, "(ζ, ζ, 0)": {"ζ = 0": [0, 0, 0, 90, 90, 110, 114, 118, 119, 132, 135, 136, 136, 140, 166, 166, 174, "…", 1297, 1305, 1308, 1321, 1324], "ζ = 1/4*": [59, 62, 95, 98, 102, 104, 109, 120, 122, 128, 129, 133, 148, 159, 163, "…", 1302, 1302, 1310, 1322, 1322], "ζ = 1/2": [90, 90, 96, 96, 111, 111, 118, 118, 119, 119, 122, 122, 148, 148, 151, 151, 204, 204, 211, 211, 216, 216, 224, 224, 235, 235, 236, 236, 249, 249, "…", 1238, 1238, 1285, 1285, 1292, 1292, 1308, 1308, 1319, 1319]}, "(0, 0, ζ)": {"ζ = 0": [0, 0, 0, 90, 90, 112, 114, 118, 118, 132, 136, 136, 138, 140, 166, 166, 174, 174, 174, 177, 183, "…", 1264, 1264, 1305, 1308, 1308, 1321, 1321], "ζ = 1/4*": [31, 31, 51, 80, 81, 110, 117, 119, 121, 132, 138, 139, 143, 143, 165, "…", 1298, 1310, 1315, 1318, 1322], "ζ = 1/2": [59, 59, 60, 60, 90, 90, 120, 120, 126, 126, 138, 138, 156, 156, 161, 161, 170, 170, 178, 178, 184, 184, 222, 222, 253, 253, 256, 256, 263, 263, "…", 1251, 1251, 1257, 1257, 1287, 1287, 1314, 1314, 1320, 1320]}}, "density_of_states": {"bin_width_cm-1": 100, "percent_of_modes": [4, 13, 12, 1, 2, 4, 7, 7, 8, 10, 9, 10, 10, 3]}, "mean_frequency_cm-1": 727, "mean_frequency_by_element_cm-1": {"La": 123, "Mg": 237, "H": 953}, "debye_temperature_of_the_mean_frequency_K": 1394, "widest_gap_cm-1": 65, "branch_groups": [{"branches": 36, "range_cm-1": [0, 345], "kinetic_energy_percent": {"Mg": 65, "La": 33}}, {"branches": 84, "range_cm-1": [410, 1324], "kinetic_energy_percent": {"H": 99}}], "zero_point_energy_meV_per_atom": 135.1, "vibrational_free_energy_meV_per_atom": {"50 K": 135, "100 K": 134, "200 K": 129, "298 K": 120, "600 K": 70, "1000 K": -41}, "vibrational_entropy_J_per_K_mol_atoms": {"50 K": 0.7, "100 K": 2.7, "200 K": 6.9, "298 K": 10.7, "600 K": 21.2, "1000 K": 31.8}, "isochoric_heat_capacity_J_per_K_mol_atoms": {"50 K": 1.7, "100 K": 4.4, "200 K": 7.9, "298 K": 11.3, "600 K": 18.8, "1000 K": 22.3}, "isochoric_specific_heat_at_298_K_J_per_g_K": 0.58, "mean_on_site_force_constant_N_per_m": {"La": 168, "Mg": 101, "H": 57}, "rms_displacement_along_one_axis_at_298_K_Å": {"La": 0.073, "Mg": 0.094, "H": 0.151}, "rms_displacement_along_one_axis_at_0_K_Å": {"La": 0.034, "Mg": 0.058, "H": 0.139}, "rms_displacement_by_axis_at_298_K_Å": {"La": {"c": 0.075, "perpendicular to c": 0.072}, "Mg": {"c": 0.101, "perpendicular to c": 0.09}, "H": {"c": 0.154, "perpendicular to c": 0.15}}}, "ground_state": {"method": "r²SCAN", "program": "dft", "energy_above_hull_meV_per_atom": 0, "magnetic_order": "none"}, "notes_on_the_results": {"notes": ["The zone's boundary is listed only where a wave doubles the cell. The softest mode there has 78% of its kinetic energy on La and 20% on Mg, and moves the atoms mostly perpendicular to c."]}, "run_times": {"this_property": ["r²SCAN single point (40 atoms, 64 k-points): 19 s on 4 vCPUs (AMD EPYC).", "r²SCAN single point, 140 runs: from 12 s (40 atoms, 64 k-points) to 50 s (80 atoms, 32 k-points) on 16 vCPUs, summing to 59 min.", "r²SCAN DFPT permittivity and Born charges with their ground state (40 atoms, 36 k-points, further k-points of its own for the field's response): 16 s on 16 vCPUs (AMD EPYC).", "phonopy, phonon spectrum and thermal properties from given force constants (40 atoms): 10 s on 4 vCPUs (AMD EPYC).", "phonopy, phonon density of states from given force constants (40 atoms): 4 s on 4 vCPUs (AMD EPYC).", "phonopy, phonon dispersion from given force constants (40 atoms): 3 s on 4 vCPUs (AMD EPYC).", "Together these used 16 vCPU-hours."]}}